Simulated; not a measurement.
{"material": "amorphous SiO₂/largely crystalline HfO₂ with an oxide layer of Tm", "family": "dipole layers between amorphous silica and largely crystalline hafnia", "design": {"dopant": "Tm", "codopant": null, "share": 50}, "added_cations_1e14_per_cm2": {"Tm": 7.26}, "method": "Learned potentials made this structure. NEP89 quenched the two films, and PET-MAD relaxed them, and then, with every mass set to 25 u, melted the middle of the stack at 5000 K, held it at 3200 K for 4.5 ps, cooled it to 1400 K in 9 ps and then to 100 K, and relaxed it. r²SCAN in our DFT code at 500 eV (PAW, Γ point, dipole correction) then relaxed it for up to 12 steps, towards 0.12 eV/Å. Atoms tagged 0 stayed where the potentials put them, and those tagged 2 moved as one body. The undoped stacks' and crystalline oxides' values were calculated beforehand in our DFT code, with the same PAW files. A threshold shift is the vacuum step of a blank, which is the same stack with a layer of HfO₂, less this stack's. The learned potential is poor for open 4f shells, so it melted Lu in place of Tm, and only the DFT relaxation tells the two apart. There Tm is trivalent, with its 4f electrons held in the core, so their levels are left out of the gap.", "check_against_measurements": "This method missed its check: for six elements, differences between mean shifts were 0.32 V off, where 0.25 was allowed and predicting no change gives 0.44. That supports a large change's direction, and not its size. The other quantities are unchecked. No measured shift was compared for Tm.", "limits": "There is no silicon channel, gate metal or fixed charge, and the layer was put at the interface by hand. The potentials have no explicit long-range electrostatics. PET-MAD's energies favour large dipoles more than r²SCAN's do, so it probably exaggerates differences between layers. The slab's free faces can set its gap. The melt's height is fixed by an assumed volume for each oxide, which the added thickness mostly repeats.", "note": "This is one small glass. Its step scatters from glass to glass by 0.6 to 1.2 V, depending on the layer, so only the mean of many is a prediction. A state's shares are as our DFT code divides it among the atoms, and another division would give other shares.", "caution": "Some of these results are doubtful; see the notes after them.", "zero_of_the_shifts": "The blank only adds HfO₂ to HfO₂, which should shift nothing, yet its vacuum step lies 0.26 ± 0.05 V from that of the stack with no layer, for an unknown cause. So the zero of these shifts is unsure by about that much, and those from the blank were mostly more negative than the measured ones.", "threshold_shift_of_all_cells_V": {"mean": -0.266, "standard_error": 0.083, "cells": 126, "mean_from_the_stack_with_no_layer": -0.01}, "r2SCAN": {"vacuum_step_hafnia_less_silica_eV": -0.67, "slab_gap_eV": 4.253, "highest_filled_state_shares": {"O": 0.94, "Si": 0.0, "Hf": 0.04, "Tm": 0.01}, "lowest_empty_state_shares": {"O": 0.39, "Si": 0.0, "Hf": 0.61, "Tm": 0.0}, "threshold_shift_V": -0.62, "largest_force_left_eV_per_angstrom": 0.112, "dopants": {"Tm": {"effective_coordination_number": 5.36, "oxygen_bond_angstrom": 2.243, "share_of_its_oxygens_on_Si": 0.36, "share_of_its_oxygens_on_Hf": 0.61}}, "Si_O_Si_bridges": 43, "oxygens_on_one_Si": 10, "O_O_bonds": 0}, "structure_from_the_learned_potentials": {"cell_angstrom": [10.5, 10.5, 29.0], "elements": "O O O Si O Si Si Si Si O O O Si O O Si O O Si O Si O O Si O Si O Si O Si O O O O O Si O O Si O Si O O O O O O Si O O O O O O O Si O Si Si Si Si O Si O O O O O Si O O O O Hf O Hf Hf O O O O O O O O O Hf Hf O O O Hf O Hf O O O O Hf O Hf O O O Hf O Hf Hf O O O O Hf Hf Hf O Hf Hf O Hf O O O Hf Hf Hf O O O Hf O Hf O O O O O O O O Hf O O O O O O O O O Tm O Tm Tm Tm Tm Tm Tm O O O Tm O O", "tags": "10100111100101111100001100001000111111010101001000010001111010110101010022122122122221112121112222212211211121221221111211112212122111212111122211111111111111111111", "positions_angstrom": [[6.143, 8.324, 16.399], [8.64, 5.703, 7.472], [2.277, 9.802, 9.066], [5.654, 4.928, 6.662], [6.681, 10.021, 8.771], [5.348, 0.31, 8.446], [4.055, 5.557, 11.167], [4.686, 8.469, 11.358], [1.812, 4.9, 9.22], [6.353, 4.644, 8.108], [8.553, 8.902, 7.354], [1.216, 3.079, 12.979], [1.719, 0.686, 8.453], [9.25, 1.807, 11.356], [6.286, 8.612, 11.674], [9.974, 9.319, 12.819], [4.452, 9.706, 7.625], [0.442, 0.814, 15.352], [2.967, 1.622, 5.884], [2.766, 3.223, 5.573], [8.082, 9.222, 8.851], [2.188, 3.916, 7.942], [7.908, 7.88, 9.739], [2.288, 3.3, 11.826], [8.873, 7.211, 5.325], [7.969, 4.474, 8.319], [9.904, 9.843, 5.313], [2.728, 4.519, 6.526], [4.193, 7.004, 11.908], [0.227, 0.651, 5.854], [0.451, 7.987, 6.694], [4.494, 1.259, 5.39], [1.304, 4.004, 10.536], [0.47, 8.66, 13.89], [8.106, 4.473, 9.947], [3.463, 8.822, 8.564], [0.884, 1.324, 9.725], [4.103, 9.319, 14.679], [8.563, 2.838, 5.931], [3.955, 9.84, 11.833], [8.208, 5.837, 5.901], [9.135, 10.232, 9.607], [2.876, 1.287, 7.478], [4.615, 0.808, 9.781], [8.455, 3.114, 7.545], [5.592, 3.574, 5.797], [9.784, 5.493, 13.735], [9.53, 8.482, 6.14], [0.432, 0.506, 7.469], [6.58, 5.996, 5.854], [1.726, 0.815, 5.192], [6.564, 6.56, 18.023], [4.114, 5.325, 6.788], [0.811, 6.047, 8.48], [7.326, 1.817, 5.516], [7.657, 7.793, 11.346], [3.103, 1.938, 11.516], [4.364, 0.892, 11.388], [5.657, 6.78, 16.587], [1.43, 6.865, 7.228], [10.107, 0.665, 10.556], [1.761, 5.754, 6.077], [7.05, 4.812, 11.2], [3.145, 5.631, 9.813], [8.563, 4.352, 5.245], [4.404, 8.302, 9.767], [5.712, 1.647, 7.629], [5.657, 1.37, 12.166], [5.797, 2.002, 6.058], [7.461, 6.258, 11.791], [2.737, 7.598, 7.859], [9.898, 2.016, 5.55], [8.14, 3.055, 21.995], [9.614, 10.054, 23.38], [4.117, 3.013, 17.872], [9.615, 3.054, 23.38], [1.776, 8.304, 22.276], [8.978, 2.833, 14.229], [0.41, 4.802, 23.747], [2.889, 6.554, 21.992], [6.733, 1.238, 20.214], [5.61, 6.556, 21.798], [8.468, 1.305, 23.808], [3.217, 4.804, 23.806], [8.138, 6.557, 21.996], [8.921, 10.388, 13.5], [5.357, 3.112, 19.551], [2.578, 8.288, 18.099], [0.409, 8.305, 23.75], [5.502, 4.908, 10.782], [5.609, 10.054, 21.799], [5.328, 9.953, 19.611], [1.588, 4.758, 20.198], [0.272, 6.351, 19.665], [0.363, 3.053, 21.792], [5.658, 1.304, 23.755], [2.892, 3.054, 21.991], [8.469, 8.306, 23.808], [4.363, 3.053, 23.382], [1.531, 4.752, 15.858], [7.027, 1.306, 22.284], [3.216, 1.305, 23.805], [4.102, 8.136, 19.69], [4.132, 9.788, 17.835], [7.028, 4.805, 22.282], [9.038, 9.815, 18.924], [5.357, 6.517, 19.758], [0.318, 10.247, 19.692], [0.36, 10.053, 21.793], [4.256, 4.911, 19.505], [0.361, 6.555, 21.793], [8.47, 4.807, 23.807], [7.853, 8.438, 17.998], [7.025, 8.306, 22.285], [1.779, 4.803, 22.276], [6.662, 10.288, 18.012], [5.205, 10.194, 15.922], [3.006, 1.285, 17.973], [9.638, 1.592, 19.731], [4.36, 10.054, 23.383], [1.776, 8.136, 16.252], [1.41, 2.779, 17.843], [9.717, 4.537, 19.383], [8.999, 0.207, 15.53], [1.777, 1.305, 22.276], [9.614, 6.555, 23.379], [1.205, 8.322, 19.98], [5.658, 4.804, 23.752], [4.137, 6.627, 17.173], [4.361, 6.553, 23.382], [5.613, 3.054, 21.798], [8.004, 1.271, 18.614], [6.756, 4.886, 20.16], [6.735, 8.354, 20.02], [3.216, 8.304, 23.804], [1.574, 10.144, 18.125], [0.409, 1.305, 23.747], [6.947, 3.027, 18.286], [8.888, 8.925, 16.354], [1.644, 1.314, 20.159], [0.546, 3.056, 19.689], [2.888, 10.055, 21.992], [8.137, 10.055, 21.996], [5.657, 8.304, 23.757], [4.296, 1.229, 19.61], [9.212, 4.929, 16.351], [0.259, 10.142, 11.656], [9.135, 6.985, 18.654], [8.959, 8.251, 12.134], [1.589, 6.441, 18.205], [0.36, 6.427, 15.457], [3.332, 4.501, 12.151], [7.532, 1.525, 13.014], [9.856, 3.728, 12.364], [7.998, 4.804, 14.597], [2.874, 4.767, 17.577], [8.047, 4.93, 18.229], [2.036, 9.809, 15.0], [7.465, 3.831, 12.419], [9.005, 1.719, 16.906], [6.268, 5.706, 15.574], [0.16, 2.974, 15.83], [3.457, 0.931, 16.076], [6.896, 0.611, 15.076]]}, "structure_after_r2SCAN": {"cell_angstrom": [10.5, 10.5, 29.0], "elements": "O O O Si O Si Si Si Si O O O Si O O Si O O Si O Si O O Si O Si O Si O Si O O O O O Si O O Si O Si O O O O O O Si O O O O O O O Si O Si Si Si Si O Si O O O O O Si O O O O Hf O Hf Hf O O O O O O O O O Hf Hf O O O Hf O Hf O O O O Hf O Hf O O O Hf O Hf Hf O O O O Hf Hf Hf O Hf Hf O Hf O O O Hf Hf Hf O O O Hf O Hf O O O O O O O O Hf O O O O O O O O O Tm O Tm Tm Tm Tm Tm Tm O O O Tm O O", "tags": "10100111100101111100001100001000111111010101001000010001111010110101010022122122122221112121112222212211211121221221111211112212122111212111122211111111111111111111", "positions_angstrom": [[6.323, 8.282, 16.036], [8.64, 5.703, 7.472], [2.264, 9.8, 9.058], [5.654, 4.928, 6.662], [6.681, 10.021, 8.771], [5.347, 0.305, 8.441], [4.034, 5.577, 11.17], [4.671, 8.492, 11.383], [1.812, 4.906, 9.214], [6.353, 4.644, 8.108], [8.553, 8.902, 7.354], [1.184, 3.073, 12.947], [1.719, 0.686, 8.453], [9.263, 1.766, 11.224], [6.281, 8.643, 11.656], [10.06, 9.214, 12.592], [4.448, 9.7, 7.629], [0.655, 0.717, 14.91], [2.967, 1.622, 5.884], [2.766, 3.223, 5.573], [8.082, 9.222, 8.851], [2.188, 3.916, 7.942], [7.824, 7.849, 9.672], [2.297, 3.313, 11.837], [8.873, 7.211, 5.325], [7.969, 4.474, 8.319], [9.904, 9.843, 5.313], [2.728, 4.519, 6.526], [4.184, 7.016, 11.914], [0.227, 0.651, 5.854], [0.451, 7.987, 6.694], [4.494, 1.259, 5.39], [1.308, 4.001, 10.53], [0.575, 8.505, 13.6], [8.126, 4.51, 9.935], [3.46, 8.82, 8.574], [0.903, 1.374, 9.688], [4.39, 9.193, 14.301], [8.563, 2.838, 5.931], [3.883, 9.867, 11.794], [8.208, 5.837, 5.901], [9.161, 10.199, 9.562], [2.876, 1.287, 7.478], [4.603, 0.821, 9.761], [8.455, 3.114, 7.545], [5.592, 3.574, 5.797], [9.87, 5.496, 13.353], [9.53, 8.482, 6.14], [0.432, 0.506, 7.469], [6.58, 5.996, 5.854], [1.726, 0.815, 5.192], [6.695, 6.491, 17.596], [4.114, 5.325, 6.788], [0.811, 6.047, 8.48], [7.326, 1.817, 5.516], [7.614, 7.777, 11.285], [3.108, 1.96, 11.51], [4.36, 0.908, 11.364], [5.767, 6.759, 16.196], [1.43, 6.865, 7.228], [10.146, 0.638, 10.474], [1.761, 5.754, 6.077], [7.001, 4.818, 11.145], [3.121, 5.65, 9.822], [8.563, 4.352, 5.245], [4.391, 8.313, 9.786], [5.712, 1.647, 7.629], [5.656, 1.35, 12.143], [5.797, 2.002, 6.058], [7.372, 6.257, 11.774], [2.737, 7.598, 7.859], [9.898, 2.016, 5.55], [8.26, 3.022, 21.538], [9.734, 10.021, 22.922], [4.265, 2.973, 17.411], [9.736, 3.021, 22.922], [1.897, 8.271, 21.819], [9.076, 2.851, 13.944], [0.53, 4.769, 23.29], [3.01, 6.521, 21.535], [6.862, 1.222, 19.763], [5.731, 6.523, 21.341], [8.589, 1.272, 23.351], [3.338, 4.771, 23.349], [8.258, 6.524, 21.538], [9.032, 10.308, 13.246], [5.501, 3.072, 19.093], [2.713, 8.266, 17.679], [0.529, 8.272, 23.293], [5.456, 4.904, 10.73], [5.73, 10.021, 21.341], [5.464, 9.924, 19.18], [1.75, 4.719, 19.706], [0.405, 6.315, 19.224], [0.483, 3.02, 21.334], [5.778, 1.271, 23.298], [3.012, 3.021, 21.534], [8.589, 8.273, 23.351], [4.484, 3.02, 22.925], [1.675, 4.751, 15.428], [7.147, 1.272, 21.826], [3.336, 1.272, 23.348], [4.237, 8.11, 19.271], [4.276, 9.764, 17.418], [7.148, 4.772, 21.824], [9.173, 9.791, 18.482], [5.465, 6.475, 19.307], [0.453, 10.218, 19.245], [0.481, 10.02, 21.335], [4.388, 4.86, 19.071], [0.481, 6.522, 21.336], [8.59, 4.774, 23.35], [7.987, 8.379, 17.606], [7.145, 8.273, 21.828], [1.899, 4.77, 21.819], [6.807, 10.254, 17.587], [5.397, 10.15, 15.567], [3.15, 1.253, 17.524], [9.777, 1.553, 19.313], [4.481, 10.021, 22.925], [2.025, 8.146, 15.807], [1.572, 2.755, 17.382], [9.863, 4.494, 18.978], [9.261, 0.099, 15.252], [1.898, 1.272, 21.818], [9.734, 6.522, 22.922], [1.35, 8.285, 19.541], [5.778, 4.771, 23.295], [4.264, 6.625, 16.828], [4.481, 6.52, 22.925], [5.733, 3.02, 21.34], [8.153, 1.24, 18.18], [6.879, 4.845, 19.713], [6.868, 8.322, 19.573], [3.336, 8.271, 23.347], [1.709, 10.115, 17.687], [0.529, 1.272, 23.29], [7.094, 2.985, 17.824], [9.118, 8.778, 15.986], [1.788, 1.283, 19.701], [0.685, 3.012, 19.232], [3.009, 10.022, 21.535], [8.258, 10.022, 21.538], [5.777, 8.271, 23.3], [4.43, 1.201, 19.161], [9.357, 5.026, 15.981], [0.373, 10.075, 11.476], [9.229, 6.942, 18.321], [9.007, 8.178, 11.934], [1.643, 6.444, 17.696], [0.505, 6.456, 15.1], [3.312, 4.531, 12.169], [7.618, 1.494, 12.88], [9.879, 3.763, 12.05], [8.098, 4.842, 14.297], [2.959, 4.722, 17.189], [8.194, 4.893, 17.838], [2.302, 9.752, 14.5], [7.446, 3.782, 12.281], [9.259, 1.664, 16.532], [6.29, 5.692, 15.138], [0.391, 2.929, 15.282], [3.621, 0.856, 15.619], [7.123, 0.56, 14.828]]}, "notes_on_the_results": {"known_limit": "Where our DFT code holds a lanthanide's 4f shell in the core, it uses pslibrary's PAW files with an added f projector. That projector was set by agreement with VASP, so a repeat in VASP isn't wholly independent. "}, "run_times": ["melt and quench of 2 cells with the learned potential PET-MAD, 64 runs (164 atoms): 2,026 to 4,630 s each on 4 vCPUs (AMD EPYC, Intel Xeon).", "r²SCAN relaxation in our DFT code, 127 runs (164 atoms): 117 to 1,345 s each on 16 vCPUs (AMD EPYC, Intel Xeon).", "HSE06 single point in our DFT code, 4 runs (164 atoms): 503 to 930 s each on 16 vCPUs (AMD EPYC, Intel Xeon)."]}